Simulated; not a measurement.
{"layers_of": "SiH", "formula": "SiH", "series": "Only the coverage changes.", "face": "Mo(111)", "about": "Part of a network of reactions for the thermal atomic layer deposition of Mo on itself. The slab was cut from the crystal at rev-vdW-DF2's lattice (a = 3.149 Å), and is 9.7 Å thick, with its lowest 50% of atoms held. In rev-vdW-DF2 its surface energy is 8% above that of the lowest face that was tried, (110). In rev-vdW-DF2's tests of this slab with Cl, CO and an adatom, a finer k-mesh than the energies' moved an energy of adsorption by up to 0.03 eV (1.5%), a wider cell (where the site was the same) by 0.010 eV (0.6%), and more held layers by 0.06 eV (3.7%), where the percentages are of those energies' mean size.", "method": "Plane-wave PAW DFT in our DFT code. rev-vdW-DF2 made the structures and vibrations, from starts that learned potentials proposed, and r²SCAN+rVV10, optB88-vdW and RPBE are single points on those structures. optB88-vdW is close kin to rev-vdW-DF2, so their agreement shows little. RPBE has no dispersion, so it binds large fragments too weakly, to the slab and to each other. A star marks what is adsorbed. Energies are electronic, with no zero-point energy unless they say so. PET-MAD ran with D3 dispersion. The slab is Mo84, with its lowest 42 atoms held, in a cell of 1.20 nm² by 27.5 Å, with a dipole correction. Its k-mesh is 2×2 shifted for structures and 3×3 shifted for energies, which are extrapolated from a Gaussian smearing of 0.2 eV. Each energy had a search for lower electronic states. rev-vdW-DF2's also tested for a magnet, and the other methods have spin only where it found one. Each layer is the lowest that was found with every copy whole and touching the slab, and with no atom of the slab over about 1.8 Å from its site. It has to repeat with the cell, so an order that doesn't fit is missed. Copies may not come within bonding distance, of about 1.25 single bonds, except by metal, Si or B atoms, or as bare P. Nothing here tests a layer against breaking up, or against a compound of the film.", "known_errors": ["Against 9 binding energies of H, O and small molecules on Ru, Rh and Ir, derived from measurements, the mean absolute error was 0.33 eV (29% of the mean size) in rev-vdW-DF2, 0.49 (43%) in r²SCAN+rVV10, 0.33 (29%) in optB88-vdW and 0.29 (25%) in RPBE. In rev-vdW-DF2, all of them were too strong. RPBE's error is mostly that of NH₃ and two alkanes, which it binds too weakly or not at all. In rev-vdW-DF2, 7 differences between them of over 0.2 eV (0.61 on average) were 25% off, and 100% had the right sign. So rev-vdW-DF2 missed our pass mark (0.2 eV and 25%, with differences under 50% off and 85% right in sign). Trends between faces are barely tested. No measured case had a halogen, a precursor or a large ligand, or was on Mo or a compound.", "Against the 7 densest layers seen in vacuum on Ru and Rh, the mean absolute error was 0.10 of a layer (17% of the mean size) in rev-vdW-DF2, 0.14 (23%) in r²SCAN+rVV10, 0.10 (17%) in optB88-vdW and 0.08 (14%) in RPBE. Ours end where one more molecule binds by under 30 kT, partly at assumed temperatures, and Cl's and Br's were 56% and 31% too dense in rev-vdW-DF2, though slow sticking may limit the measured ones. Against 2 measured falls of binding with coverage on Ru, the mean absolute error was 0.18 eV (41% of the mean size) in rev-vdW-DF2, 0.15 (34%) in r²SCAN+rVV10, 0.18 (40%) in optB88-vdW and 0.07 (16%) in RPBE. So rev-vdW-DF2 met our pass mark (20% in the layers, and 0.2 eV and 50% in the falls). No measured case was of a large ligand, or on Mo or a compound.", "For 42 random fragments and faces, a search twice as long from another seed differed by 0.010 eV a copy on average over 216 counts (4% of their mean change with coverage), and 0.24 at worst, where no atom of the slab had moved by over 0.8 Å. Where one had, it was 0.037 eV a copy on average over 69 counts (11% of their mean change with coverage), and 0.23 at worst.", "In 54 random cases with no spin in the narrower cells, VASP's r²SCAN+rVV10 gave the changes in a copy's mean energy with coverage within 0.011 eV of this program's on average (2.4% of their mean size), and 0.05 eV at worst."], "search": "At each count the learned potential PET-MAD began 80 to 112 relaxations, of ordered and random arrangements and of changes to the lowest. Another learned potential also ranked the lowest, with short anneals. DFT relaxed up to 4 of each count, and a lower one may exist.", "reaction": "SiH4(g) → SiH* + 1.5 H2(g)", "how_to_read": "A further copy's energy is the mean for those added since the row before. Structures have z from the clean slab's highest atom. Distances between copies leave out H. Only the last listed copy vibrates, with everything else still, and it needn't be a typical one.", "clean_face_in_rev-vdW-DF2": {"sides_Å": [[11.78, 0.0], [-5.89, 10.2]], "repeats_of_its_smallest_cell": 7, "work_function_eV": 4.27, "highest_atoms_Å": "Mo 2.52 6.31 -1.44; Mo 5.88 3.40 -1.44; Mo 9.25 0.48 -1.44; Mo -1.69 4.86 -1.44; Mo 1.68 1.94 -1.44; Mo -0.85 9.23 -1.44; Mo 6.72 7.77 -1.44; Mo -0.01 6.80 -0.72; Mo 3.36 3.88 -0.72; Mo 6.73 0.97 -0.72; Mo 7.57 5.34 -0.72; Mo -0.85 2.43 -0.72; Mo -3.37 9.71 -0.72; Mo 4.20 8.26 -0.72; Mo 1.67 8.74 0.00; Mo 5.04 5.83 0.00; Mo 8.41 2.91 0.00; Mo -2.53 7.28 0.00; Mo 0.83 4.37 0.00; Mo 4.20 1.45 0.00; Mo -0.01 0.00 0.00"}, "layers": [{"copies": 1, "per_nm²": 0.8, "each_further_copy_eV": {"rev-vdW-DF2": -2.01, "r²SCAN+rVV10": -2.24, "optB88-vdW": -1.82, "RPBE": -1.69, "range": "0.55 eV, 28% of their mean size (0.42 eV without RPBE)", "signs": "agree"}, "in_rev-vdW-DF2": {"copies_by_their_bonds": {"H to 1 Mo; Si to 7 Mo": 1}, "bonds_to_the_slab_Å": {"H–Mo": "1.91", "Si–Mo": "2.51 to 3.02"}, "mean_bader_charge_e": -0.57, "work_function_eV": 4.39, "largest_move_of_a_slab_atom_Å": 0.21, "the_last_copy's_wavenumbers_cm-1": "179 212 288 436 1024 1258", "structure_Å": "Si 1.67 1.96 0.86; H 1.18 3.36 1.65"}}, {"copies": 4, "per_nm²": 3.3, "each_further_copy_eV": {"rev-vdW-DF2": -2.28, "r²SCAN+rVV10": -2.49, "optB88-vdW": -2.07, "RPBE": -1.91, "range": "0.58 eV, 27% of their mean size (0.42 eV without RPBE)", "signs": "agree"}, "mean_of_all_copies_eV": {"rev-vdW-DF2": -2.21, "r²SCAN+rVV10": -2.43, "optB88-vdW": -2.0, "RPBE": -1.85}, "in_rev-vdW-DF2": {"copies_by_their_bonds": {"H to 1 Mo; Si to 7 Mo": 4}, "bonds_to_the_slab_Å": {"H–Mo": "1.89 to 1.90", "Si–Mo": "2.52 to 3.04"}, "to_the_nearest_other_copy_Å": "4.39 to 4.45", "mean_bader_charge_e": -0.51, "work_function_eV": 4.74, "largest_move_of_a_slab_atom_Å": 0.21, "the_last_copy's_wavenumbers_cm-1": "178 234 286 491 968 1312", "structure_Å": "Si 9.21 0.51 0.87; H 8.73 1.90 1.71; Si -0.84 9.27 0.88; H -1.30 10.68 1.71; Si 5.87 3.48 0.88; H 5.35 4.85 1.72; Si 2.51 6.40 0.89; H 1.99 7.79 1.73"}}, {"copies": 7, "per_nm²": 5.8, "each_further_copy_eV": {"rev-vdW-DF2": -2.5, "r²SCAN+rVV10": -2.67, "optB88-vdW": -2.26, "RPBE": -2.05, "range": "0.62 eV, 26% of their mean size (0.41 eV without RPBE)", "signs": "agree"}, "mean_of_all_copies_eV": {"rev-vdW-DF2": -2.34, "r²SCAN+rVV10": -2.53, "optB88-vdW": -2.11, "RPBE": -1.94}, "in_rev-vdW-DF2": {"copies_by_their_bonds": {"H to 1 Mo; Si to 7 Mo": 7}, "bonds_to_the_slab_Å": {"H–Mo": "1.89", "Si–Mo": "2.53 to 3.01"}, "to_the_nearest_other_copy_Å": "4.45", "mean_bader_charge_e": -0.48, "work_function_eV": 5.06, "largest_move_of_a_slab_atom_Å": 0.2, "the_last_copy's_wavenumbers_cm-1": "180 230 290 474 995 1307", "structure_Å": "Si 9.24 0.53 0.89; H 8.76 1.92 1.74; Si -1.70 4.90 0.89; H -2.18 6.30 1.74; Si -0.86 9.27 0.89; H -1.34 10.67 1.74; Si 5.87 3.44 0.89; H 5.39 4.84 1.74; Si 6.71 7.81 0.89; H 6.23 9.21 1.74; Si 1.66 1.98 0.89; H 1.18 3.38 1.74; Si 2.50 6.36 0.89; H 2.03 7.75 1.74"}}, {"copies": 11, "per_nm²": 9.2, "each_further_copy_eV": {"rev-vdW-DF2": -1.07, "r²SCAN+rVV10": -1.11, "optB88-vdW": -0.91, "RPBE": -0.71, "range": "0.40 eV, 42% of their mean size (0.20 eV without RPBE)", "signs": "agree"}, "mean_of_all_copies_eV": {"rev-vdW-DF2": -1.87, "r²SCAN+rVV10": -2.01, "optB88-vdW": -1.67, "RPBE": -1.49}, "in_rev-vdW-DF2": {"copies_by_their_bonds": {"Si to 3 Mo": 5, "H to 1 Mo; Si to 7 Mo": 4, "H to 1 Mo; Si to 6 Mo": 2}, "bonds_to_the_slab_Å": {"H–Mo": "1.86 to 1.92", "Si–Mo": "2.48 to 3.06"}, "to_the_nearest_other_copy_Å": "2.28 to 3.43", "contacts_of_bonding_length_between_copies": {"Si–Si": 5}, "mean_bader_charge_e": -0.28, "work_function_eV": 4.68, "largest_move_of_a_slab_atom_Å": 0.31, "the_last_copy_is_bonded": "Si to 3 Mo", "the_last_copy's_wavenumbers_cm-1": "274 292 307 603 637 2081", "structure_Å": "Si -1.66 4.94 0.92; H -2.42 3.63 1.73; Si 1.49 2.16 0.91; H 0.85 3.45 1.83; Si 6.64 7.82 0.90; H 8.05 7.48 1.74; Si 7.00 4.86 1.74; H 7.46 5.15 3.13; Si 3.47 7.42 1.67; H 3.87 7.91 3.04; Si -3.65 10.37 1.74; H -3.48 9.89 3.15; Si 9.24 0.56 0.89; H 10.64 0.17 1.74; Si 5.71 3.14 0.94; H 4.72 2.16 1.87; Si 1.14 6.65 1.68; H 0.54 6.77 3.05; Si -0.76 9.27 0.90; H -1.63 8.11 1.74; Si 3.00 5.05 1.66; H 3.15 4.42 3.02"}}, {"copies": 12, "per_nm²": 10.0, "each_further_copy_eV": {"rev-vdW-DF2": -1.13, "r²SCAN+rVV10": -1.21, "optB88-vdW": -0.94, "RPBE": -0.76, "range": "0.45 eV, 45% of their mean size (0.27 eV without RPBE)", "signs": "agree"}, "mean_of_all_copies_eV": {"rev-vdW-DF2": -1.81, "r²SCAN+rVV10": -1.95, "optB88-vdW": -1.61, "RPBE": -1.43}, "in_rev-vdW-DF2": {"copies_by_their_bonds": {"Si to 3 Mo": 6, "H to 1 Mo; Si to 6 Mo": 3, "H to 1 Mo; Si to 7 Mo": 3}, "bonds_to_the_slab_Å": {"H–Mo": "1.88 to 1.91", "Si–Mo": "2.48 to 3.11"}, "to_the_nearest_other_copy_Å": "2.27 to 3.15", "contacts_of_bonding_length_between_copies": {"Si–Si": 6}, "mean_bader_charge_e": -0.26, "work_function_eV": 4.59, "largest_move_of_a_slab_atom_Å": 0.31, "the_last_copy_is_bonded": "Si to 3 Mo", "the_last_copy's_wavenumbers_cm-1": "168 264 355 525 539 2117", "structure_Å": "Si 5.66 3.21 0.92; H 4.77 2.14 1.87; Si 3.01 5.04 1.67; H 3.17 4.42 3.03; Si 7.46 0.74 1.76; H 6.96 0.95 3.15; Si 3.50 7.41 1.69; H 3.91 7.90 3.05; Si -0.76 9.30 0.91; H -1.66 8.18 1.75; Si 9.57 0.53 0.93; H 10.91 0.05 1.85; Si 1.15 6.66 1.70; H 0.56 6.76 3.08; Si 1.54 2.16 0.91; H 0.89 3.42 1.84; Si -3.59 10.35 1.74; H -3.44 9.86 3.14; Si 6.64 7.78 0.91; H 8.05 7.50 1.74; Si -1.67 4.71 0.92; H -2.07 6.09 1.74; Si 7.07 4.79 1.74; H 7.42 5.17 3.14"}}, {"copies": 13, "per_nm²": 10.8, "each_further_copy_eV": {"rev-vdW-DF2": -0.31, "r²SCAN+rVV10": -0.35, "optB88-vdW": -0.08, "RPBE": 0.05, "range": "0.40 eV, 203% of their mean size (0.27 eV without RPBE)", "signs": "differ, but only by RPBE's"}, "mean_of_all_copies_eV": {"rev-vdW-DF2": -1.7, "r²SCAN+rVV10": -1.82, "optB88-vdW": -1.5, "RPBE": -1.32}, "in_rev-vdW-DF2": {"copies_by_their_bonds": {"Si to 3 Mo": 7, "H to 1 Mo; Si to 6 Mo": 4, "H to 1 Mo; Si to 7 Mo": 2}, "bonds_to_the_slab_Å": {"H–Mo": "1.82 to 1.89", "Si–Mo": "2.48 to 3.10"}, "to_the_nearest_other_copy_Å": "2.25 to 3.10", "contacts_of_bonding_length_between_copies": {"Si–Si": 8}, "mean_bader_charge_e": -0.23, "work_function_eV": 4.49, "largest_move_of_a_slab_atom_Å": 0.39, "the_last_copy_is_bonded": "Si to 3 Mo", "the_last_copy's_wavenumbers_cm-1": "189 261 362 536 572 2121", "structure_Å": "Si 5.67 3.20 0.92; H 4.77 2.14 1.87; Si 2.99 5.04 1.67; H 3.18 4.43 3.03; Si 7.46 0.76 1.77; H 6.98 0.93 3.17; Si 3.49 7.40 1.69; H 3.89 7.89 3.05; Si -0.72 9.35 0.91; H -1.68 8.29 1.75; Si 9.54 0.40 0.92; H 10.90 0.03 1.87; Si 1.13 6.67 1.71; H 0.55 6.79 3.09; Si 1.64 2.13 0.87; H 1.13 3.49 1.90; Si -3.58 10.32 1.73; H -3.41 9.86 3.14; Si 6.57 7.79 0.92; H 8.00 7.58 1.74; Si -1.78 5.09 0.92; H -2.15 6.38 1.87; Si 6.99 4.83 1.77; H 7.40 5.17 3.17; Si 10.59 3.09 1.77; H 10.87 2.64 3.17"}}, {"copies": 14, "per_nm²": 11.6, "each_further_copy_eV": {"rev-vdW-DF2": 0.12, "r²SCAN+rVV10": 0.17, "optB88-vdW": 0.18, "RPBE": 0.3, "range": "0.18 eV, 94% of their mean size (0.06 eV without RPBE)", "signs": "agree"}, "mean_of_all_copies_eV": {"rev-vdW-DF2": -1.57, "r²SCAN+rVV10": -1.68, "optB88-vdW": -1.38, "RPBE": -1.2}, "in_rev-vdW-DF2": {"copies_by_their_bonds": {"Si to 3 Mo": 5, "H to 1 Mo; Si to 7 Mo": 4, "Si to 1 Mo": 3, "H to 1 Mo; Si to 6 Mo": 2}, "bonds_to_the_slab_Å": {"H–Mo": "1.86 to 1.96", "Si–Mo": "2.48 to 3.18"}, "to_the_nearest_other_copy_Å": "2.30 to 2.94", "contacts_of_bonding_length_between_copies": {"Si–Si": 14}, "mean_bader_charge_e": -0.2, "work_function_eV": 4.41, "largest_move_of_a_slab_atom_Å": 0.41, "the_last_copy_is_bonded": "Si to 1 Mo", "the_last_copy's_wavenumbers_cm-1": "186 258 305 476 591 2068", "structure_Å": "Si -1.87 4.81 0.95; H -0.46 4.62 1.82; Si 6.80 7.57 0.92; H 6.31 8.90 1.77; Si -0.75 9.34 0.89; H -1.66 8.16 1.72; Si -3.39 10.41 1.76; H -3.35 9.86 3.15; Si 1.13 6.72 1.70; H 0.54 6.82 3.08; Si 5.91 3.48 0.91; H 5.00 2.42 1.80; Si 3.46 7.44 1.67; H 3.90 7.89 3.04; Si 2.97 5.06 1.66; H 3.17 4.47 3.04; Si 7.45 0.74 1.72; H 6.97 0.96 3.12; Si 1.59 2.14 0.91; H 1.06 3.40 1.89; Si 9.59 0.49 0.91; H 10.92 0.28 1.89; Si 6.20 5.55 2.45; H 5.69 5.70 3.86; Si 8.03 3.91 2.45; H 8.27 3.47 3.87; Si -3.25 6.37 2.42; H -2.87 6.75 3.83"}}, {"copies": 16, "per_nm²": 13.3, "each_further_copy_eV": {"rev-vdW-DF2": 0.31, "r²SCAN+rVV10": 0.38, "optB88-vdW": 0.41, "RPBE": 0.74, "range": "0.43 eV, 93% of their mean size (0.10 eV without RPBE)", "signs": "agree"}, "mean_of_all_copies_eV": {"rev-vdW-DF2": -1.33, "r²SCAN+rVV10": -1.43, "optB88-vdW": -1.15, "RPBE": -0.96}, "in_rev-vdW-DF2": {"copies_by_their_bonds": {"Si to 3 Mo": 6, "Si to 1 Mo": 4, "H to 1 Mo; Si to 7 Mo": 3, "H to 1 Mo; Si to 6 Mo": 2, "Si to 2 Mo": 1}, "bonds_to_the_slab_Å": {"H–Mo": "1.82 to 1.95", "Si–Mo": "2.46 to 3.19"}, "to_the_nearest_other_copy_Å": "2.26 to 2.57", "contacts_of_bonding_length_between_copies": {"Si–Si": 19}, "mean_bader_charge_e": -0.16, "work_function_eV": 4.53, "largest_move_of_a_slab_atom_Å": 0.39, "the_last_copy_is_bonded": "Si to 3 Mo", "the_last_copy's_wavenumbers_cm-1": "202 256 368 528 560 2114", "structure_Å": "Si 1.58 2.19 0.88; H 1.12 3.52 1.90; Si -3.57 6.52 2.43; H -3.24 6.98 3.83; Si 0.55 9.60 2.59; H 0.51 8.96 3.95; Si 9.51 0.39 0.81; H 10.87 0.31 1.81; Si 5.90 3.48 0.93; H 4.95 2.42 1.77; Si 3.04 5.02 1.62; H 3.25 4.41 2.97; Si -1.34 3.44 1.63; H -1.01 2.79 2.95; Si -1.16 5.76 1.65; H -0.89 6.18 3.07; Si 3.59 7.44 1.62; H 4.03 7.88 2.99; Si 5.98 5.56 2.44; H 5.34 5.73 3.79; Si 7.87 1.16 2.30; H 8.73 1.11 3.55; Si 7.94 4.10 2.40; H 8.10 3.69 3.84; Si 1.31 6.68 1.79; H 1.14 6.70 3.28; Si -0.94 9.34 0.90; H -1.95 8.22 1.75; Si 6.71 7.62 0.90; H 6.23 8.96 1.75; Si -3.48 10.49 1.75; H -3.38 9.99 3.16"}}, {"copies": 17, "per_nm²": 14.1, "each_further_copy_eV": {"rev-vdW-DF2": 0.28, "r²SCAN+rVV10": 0.31, "optB88-vdW": 0.57, "RPBE": 0.52, "range": "0.29 eV, 69% of their mean size (0.29 eV without RPBE)", "signs": "agree"}, "mean_of_all_copies_eV": {"rev-vdW-DF2": -1.24, "r²SCAN+rVV10": -1.32, "optB88-vdW": -1.05, "RPBE": -0.87}, "in_rev-vdW-DF2": {"copies_by_their_bonds": {"Si to 1 Mo": 6, "H to 1 Mo; Si to 7 Mo": 5, "Si to 3 Mo": 5, "Si to 6 Mo": 1}, "bonds_to_the_slab_Å": {"H–Mo": "1.80 to 1.96", "Si–Mo": "2.43 to 3.15"}, "to_the_nearest_other_copy_Å": "2.25 to 2.63", "contacts_of_bonding_length_between_copies": {"Si–Si": 22}, "mean_bader_charge_e": -0.15, "work_function_eV": 4.41, "largest_move_of_a_slab_atom_Å": 0.56, "the_last_copy_is_bonded": "Si to 1 Mo", "the_last_copy's_wavenumbers_cm-1": "196 271 312 492 588 2075", "structure_Å": "Si 6.66 7.72 0.92; H 6.14 9.05 1.81; Si -0.69 9.28 0.92; H -1.66 8.19 1.77; Si 2.36 0.22 1.78; H 2.43 -0.25 3.20; Si -1.04 2.93 1.65; H -0.78 2.57 3.08; Si 1.12 6.56 1.65; H 0.55 6.70 3.03; Si 3.44 7.38 1.60; H 3.85 7.86 2.97; Si 1.34 9.45 2.50; H 1.63 8.82 3.83; Si 5.91 3.60 0.85; H 4.74 2.67 1.78; Si 5.44 0.86 2.63; H 4.86 0.87 4.01; Si 2.99 4.99 1.60; H 3.21 4.38 2.96; Si 7.73 1.64 2.64; H 8.32 1.59 4.02; Si 1.67 2.17 0.87; H 1.05 3.57 1.90; Si 9.10 0.43 0.96; H 10.51 0.22 1.80; Si 7.77 4.24 2.62; H 8.26 4.12 4.04; Si -1.69 5.22 1.12; H -1.53 5.23 2.66; Si 5.95 5.72 2.50; H 5.30 6.00 3.82; Si -3.57 6.71 2.46; H -3.18 7.18 3.83"}}], "denser_layers": "With 18 copies DFT's relaxations left no such layer: a copy broke up (1 start). So the last row is where the search ended, and a real layer may saturate before or after it.", "unevenness": "In rev-vdW-DF2 these counts lie above patches of a thinner and a denser layer: 4 (0.49 eV a cell). Either the copies gather into islands, or the cell or the search missed a lower arrangement.", "whether_the_methods_agree_on_further_copies": {"margin_eV": 0.05, "on_each_member's_sign": {"agree": 8, "disagree": 1}, "on_each_pair's_order": {"agree": 34, "disagree": 1, "too_close_to_tell": 1}}, "run_times": ["a search for a fragment's layers with the learned potential PET-MAD (126 atoms): 6,068 s on 16 vCPUs (Intel Xeon).", "anneals by molecular dynamics, and relaxations with a learned potential, and not DFT, 10 runs (86 to 120 atoms): 48 to 129 s each on one shared H100.", "relaxations with a learned potential, and not DFT, 10 runs (86 to 120 atoms): 1 to 2 s each on one shared H100.", "rev-vdW-DF2 relaxation of a slab in our DFT code, 35 runs (84 to 120 atoms): 71 to 426 s each on 16 vCPUs (AMD EPYC, Intel Xeon).", "rev-vdW-DF2 single point on a slab in our DFT code, with a search for lower electronic states, 11 runs (84 to 118 atoms): 73 to 1,642 s each on 16 vCPUs (AMD EPYC, Intel Xeon).", "r²SCAN+rVV10 single point on a slab in our DFT code, with a search for lower electronic states, 10 runs (84 to 118 atoms): 220 to 888 s each on 16 vCPUs (AMD EPYC, Intel Xeon).", "optB88-vdW single point on a slab in our DFT code, with a search for lower electronic states, 10 runs (84 to 118 atoms): 70 to 208 s each on 16 vCPUs (AMD EPYC, Intel Xeon).", "RPBE single point on a slab in our DFT code, with a search for lower electronic states, 10 runs (84 to 118 atoms): 58 to 153 s each on 16 vCPUs (AMD EPYC, Intel Xeon).", "rev-vdW-DF2 force constants of an adsorbate by finite differences in our DFT code, 9 runs (86 to 118 atoms): 210 to 762 s each on 16 vCPUs (AMD EPYC, Intel Xeon)."]}